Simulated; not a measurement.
{"formula": "Li2ZrI6", "space_group": "R-3", "property": "effective masses", "method": {"name": "r²SCAN+rVV10 without spin–orbit coupling or phonons, as the bare bands' conductivity masses, averaged over each edge's carriers at 300 K", "program": "The DFT code and BoltzTraP2 26.3.1", "known_error": "In our tests against HSE06 with spin–orbit coupling, r²SCAN's mean masses were 8% off for the electrons of 12 semiconductors and 13% off for the holes of nine, which were mostly too light."}, "notes": ["A carrier's mass is the harmonic mean over directions.", "The distance to the next band is the least at one k-point, among the states within 0.1 eV of the edge.", "Spin–orbit coupling on its heavy atoms can change the masses markedly.", "Coordinates of k are in the reciprocal axes of the conventional cell.", "The remaining notes are on the crystal's structure and ground state.", "The gap of a halide in r²SCAN+rVV10 is typically 25 to 35% too narrow, by our tests.", "With spin–orbit coupling a gap in r²SCAN+rVV10 is usually too narrow, so it needn't be nearer the real one than the gap without."], "values": {"electron_mass_mₑ": 2.4, "electron_masses_by_direction_mₑ": {"in the ab plane": 1.7, "along c": 8.9}, "electron_density_of_states_mass_mₑ": 5.3, "effective_density_of_conduction_states_at_300_K_per_cm3": 3e+20, "conduction_bottom_at": "zone-boundary point k = (0.5, 0, 0.5)", "distance_to_the_next_conduction_band_eV": 0.08, "hole_mass_mₑ": 1.1, "hole_masses_by_direction_mₑ": {"in the ab plane": 2.2, "along c": 0.54}, "hole_density_of_states_mass_mₑ": 1.7, "effective_density_of_valence_states_at_300_K_per_cm3": 5.4e+19, "valence_top_at": "Γ", "distance_to_the_next_valence_band_eV": 0.0}, "structure": {"cell": {"a": 7.209, "c": 20.374}, "sites": [["Li", "6c", 0, 0, 0.3328], ["Zr", "3a", 0, 0, 0], ["I", "18f", 0.0016, 0.3243, 0.0822]], "relaxed_in": "r²SCAN+rVV10", "starting_structure": "a calculated one, made by putting other elements into a structure from the Materials Project or the Crystallography Open Database and relaxing it with the learned potential PET-OMat"}, "ground_state": {"method": "r²SCAN+rVV10", "program": "dft", "energy_above_hull_meV_per_atom": 0, "magnetic_order": "none"}, "run_times": {"this_property": ["r²SCAN+rVV10 single point with band energies (9 atoms, 50 k-points, bands at 36 k-points): 16 s on 4 vCPUs (Intel Xeon).", "r²SCAN+rVV10 single point with band energies, 5 runs (9 atoms, 50 k-points): from 16 s (bands at 116 k-points) to 31 s (bands at 320 k-points) on 16 vCPUs (Intel Xeon), summing to 1.9 min.", "BoltzTraP2, band interpolation and Boltzmann transport (9 atoms, 8 bands, 648 irreducible k-points): 19 s on 4 vCPUs (AMD EPYC).", "Together these used 34 vCPU-minutes."]}}